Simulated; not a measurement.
{"formula": "LiGaSiO4", "space_group": "Pna2_1", "property": "refractive index and optical absorption", "method": {"name": "r²SCAN by independent particles, moved to HSE06's gap, without excitons, local fields, phonons or spin–orbit coupling", "program": "dft", "known_error": "In our tests on 54 crystals with direct gaps over 1.2 eV, it missed the refractive index measured below the gap by 3% on average, while Abbe numbers were about a quarter too high, and absorption near the edge was often only half the measured."}, "notes": ["The onsets share the error of HSE06's gap. In our tests on 19 crystals other than halides to which it gave over 6 eV, HSE06 missed the measured gap, mostly an edge of absorption, by 0.65 eV on average, and was usually too narrow.", "The remaining notes are on the crystal's structure and ground state.", "The gap in r²SCAN is typically 20 to 30% too narrow, by our tests."], "structure": {"cell": {"a": 10.106, "b": 6.632, "c": 4.965}, "sites": [["Li", "4a", 0.1486, 0.0096, 0], ["Ga", "4a", 0.1702, 0.5103, 0.0036], ["Si", "4a", 0.0925, 0.2701, 0.5047], ["O", "4a", 0.0651, 0.7333, 0.9389], ["O", "4a", 0.1194, 0.2796, 0.8285], ["O", "4a", 0.1592, 0.0627, 0.3914], ["O", "4a", 0.1682, 0.4613, 0.3678]], "relaxed_in": "r²SCAN", "starting_structure": "a calculated one from the Materials Cloud three-dimensional crystals database, as copied in the data set Massive Atomic Diversity"}, "values": {"refractive_index_at_long_wavelengths": 1.6, "electronic_permittivity": 2.56, "refractive_index_at_589_nm": 1.61, "birefringence_at_long_wavelengths": 0.002, "birefringence_at_589_nm": 0.002, "abbe_number": 67, "onset_of_direct_absorption_at_1_per_μm_eV": 6.77, "onset_above_band_gap_eV": 0.54, "onset_of_direct_absorption_at_10_per_μm_eV": 7.31, "direct_absorption_at_589_nm_per_μm": 0, "efficiency_of_an_ideal_solar_cell_0.5_μm_thick_by_direct_absorption_percent": 0.0}, "ground_state": {"method": "r²SCAN", "program": "dft", "energy_above_hull_meV_per_atom": 25, "magnetic_order": "none"}, "notes_on_the_results": {"notes": ["Every transition is moved up by 1.20 eV, which makes the least direct gap 6.25 eV, as in HSE06. The band gap in HSE06 is 6.22 eV, and without phonons nothing is absorbed between the two.", "The transition across r²SCAN's least direct gap, at Γ, is forbidden or nearly so: its Kane energy 2|p|²/m is under 0.01 eV. The first transition at that point whose mean Kane energy is 1 eV or more lies 0.49 eV higher.", "Direct absorption that is under 1 per μm, but can still matter in a thick piece, begins at the least direct gap of 6.25 eV.", "Some polarisation reaches 1 per μm at 6.74 eV, and at 6.87 eV all of them do, a spread of 0.13 eV. By axis, it is first reached at 6.85 eV along a, 6.74 eV along b and 6.87 eV along c.", "Up to 13 eV, the mean ε₂, smoothed by 0.1 eV, has peaks of 1.7 at 9.1 eV, 2.7 at 11.4 eV and 2.7 at 12.6 eV.", "The remaining notes are on the crystal's structure and ground state.", "The crystal lies 25 meV per atom above another structure of this formula, a measured one (COD 8104244) in space group R3."]}, "run_times": {"this_property": ["HSE06 single point with band energies (28 atoms, 16 k-points, bands at 5 k-points): 38 s on 16 vCPUs (AMD EPYC).", "r²SCAN single point with independent-particle optics, 2 runs (28 atoms, 48 k-points): 39 s (1 k-point for the optics, 50 empty bands) and 12 min (76 empty bands, k·p interpolation between the k-points) on 4 vCPUs (AMD EPYC).", "Together these used 62 vCPU-minutes."]}}